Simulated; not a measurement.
{"title": "A matched pair for the selective deposition of HfO₂: HfCp(OMe)₃, with SiMe₃(NMe₂) as the inhibitor, on W(110) and on Si₃N₄", "precursor": "HfCp(OMe)₃ [(cyclopentadienyl)trimethoxohafnium]", "inhibitor": "SiMe₃(NMe₂) [(dimethylamino)trimethylsilane]", "co-reactant": "H₂O [water]", "series": ["Selective deposition: each precursor, after SiMe₃(NMe₂) [(dimethylamino)trimethylsilane], on two surfaces. The first is bare W(110), and the second is amorphous Si₃N₄ with 4.3 NH₂ and 4.3 NH per nm²", "Selective deposition: HfCp(OMe)₃ [(cyclopentadienyl)trimethoxohafnium], after each inhibitor, on two surfaces. The first is bare W(110), and the second is amorphous Si₃N₄ with 4.3 NH₂ and 4.3 NH per nm²"], "method": "Plane-wave PAW DFT, on periodic slabs. Learned potentials quenched any glass and proposed the poses and paths, and r²SCAN+rVV10 refined the lowest, so it gives the structures, bond lengths and charges. The other functionals' energies are single points on those structures, with hybrids only where the slab has a gap. A lower pose or path may exist, and only a few sorts of first reaction were searched. On a layer those were up to three sorts at what is left of the surface, and one attack on the inhibitor.", "known_errors": "Such calculations failed our test of whether they predict a measured selectivity. A kinetic rule, which we fixed beforehand, turned their energies into a call of growth on one surface, on the other, or with no selectivity. It was right for 22 of 50 published cases (44%), where always saying “no selectivity” is right for 25. Of the 25 selective cases it got 6 and had 3 backwards, and it called 9 of the other 25 selective. Where all the functionals agreed it was right for 19 of 38. On 24 further cases it got 11, as does that same guess. This tests the slabs, the energies and that rule together, and says nothing of any one energy's accuracy. The simpler comparisons of rates that are given here weren't tested themselves, and neither they nor the methods' agreement should be read as a forecast of whether or where a film grows. Each surface is one small, ideal patch, which is taken to stay as it is. A rate is that of the most reactive site that was found, however scarce, so a face with few such sites can seem as reactive as one with many. Steps, grain boundaries, dirt, later reactions, the precursor's decomposition in the gas and the growth of nuclei are left out, so a ratio of first steps' rates isn't a film's selectivity. This method's transition states missed our check against measurements: r²SCAN+rVV10 put 18 of 19, mostly of small molecules on silicon and metals, lower against the gas than experiments do, and was off by 0.38 eV on average (76% of their mean size, or 3.7 decades in a rate at 250 °C), and rev-vdW-DF2 by 0.30 eV (59%). A second check judged r²SCAN+rVV10's mean errors by pass marks that we fixed beforehand. Its measurements are mostly of small molecules, and its desorptions mostly of weakly bound ones, near 200 K. The 55 free-energy barriers to desorption from metals were 22% off, mostly too high, which passes, but is no better than guessing one value for all (rev-vdW-DF2 was 30% off, mostly too low, and misses). Without Au and Ag r²SCAN+rVV10's error is 32%, which would miss. The 31 on bare oxides and graphite were 18% off, which passes (rev-vdW-DF2 was 29% off, and misses). The 20 prefactors of desorption were 1.5 decades off, mostly too high, which only just passes, but is no better than guessing one value for all. The 16 free-energy barriers to a first reaction on metals were 26% off, mostly too low, which misses (rev-vdW-DF2 was 26% off, mostly too low, and misses). The 14 free-energy barriers to a layer's decomposition on metals were 51% off, mostly too high, which misses, and is no better than guessing one value for all (rev-vdW-DF2 was 50% off, and misses). The worst was four times too high, in a perfect layer that left its fragments no free site, and 3 more layers gave no value. The 10 chances that a precursor reacts at a collision were 4.2 decades off, too high in 8, which misses, and is no better than guessing one value for all (rev-vdW-DF2 was 4.0 decades off, too high in 8, and misses). About half of those references are our estimates from the dose that saturates a face, whereas the calculation is for its best site. The 12 chances that H₂ or CH₄ reacts at a collision with a metal were 1.6 decades off, too high in 12, which passes (rev-vdW-DF2 was 1.0 decades off, too high in 10, and passes). The 43 full layers' densities were 27% off, which misses. On metals the outcome was right for 42 of 43 molecules that react on heating, and 18 of 27 that leave whole, which misses. Another 5 of its slowest cases hadn't ended. No rate was checked for a precursor of Mo, Ru or Hf, on a native oxide, or for any precursor on a layer. The Si₃N₄ slab isn't in its lowest form. The values here count from the slab as it was prepared, unless they say otherwise.", "definitions": "Energies are electronic ones, in eV, with no zero-point term. A binding energy, a top and a reaction energy count from the surface and the molecule apart, and are negative where they lie lower. A reaction's top is its highest saddle, or what stands in for one, and its products may lie higher still. Its barrier is that top above the whole molecule's bound state, as it's given. No barrier was searched between that state and the gas or a path's start, so the desorption barrier is taken as the binding's size. A reaction's values are those of the site where its path was followed, and its product may lie lower at another. A table of the fastest reaction's rates takes each method's own fastest at each temperature. But on a layer each reaction's way in from the gas was followed too, and gives the top where it's the harder step. A layer's loss counts from the intact layer, with any co-reactant apart. It's that of one of the better-held molecules, so a weaker one may go sooner, and the last ones later. A method that has no value for it is given r²SCAN+rVV10's in the fates. Those and the uptakes are a freshly dosed layer's, before any co-reactant. A star marks what is bound to the surface, and ·H a molecule or ligand that has taken up a hydrogen.", "rates": {"about": "Rates are by transition-state theory, from each named method's energies on r²SCAN+rVV10's structures, with a value for each temperature. The spread is the range of the methods' logarithms. rev-vdW-DF2 and optB88-vdW are close kin, so their agreement shows little. Gases are ideal, with their translation, rigid rotation, symmetry number and spin. Calculated vibrations are r²SCAN+rVV10's harmonic ones, of the whole molecule and of the surface's light atoms that it engages. A small imaginary one counts as real, and any under 50 cm⁻¹ is raised to that. Estimated vibrations come from a rule of ours, which turns a gas's rigid motions into soft vibrations and is fitted to calculated ones, so their prefactors are only typical ones. On 919 calculated states, most of them outside that fit, it misses the free energy's thermal part by 12% on average (about 13-fold in a rate at 280 °C), and by far more with bulky ligands, so it's shifted to match a like calculated state where there is one. For a bulky precursor that is bonded or reacting on an insulator's layer, that shift instead comes from fits of ours to how tightly its structure is held, made on about 4,000 calculated states. With each face left out in turn, they miss those states' thermal part by 5% on average (about threefold in a rate at 250 °C). They're less sure in the most crowded states, and at a top that is no saddle. On a conductor's layer the same fits are used, and are less sure, since they were made on insulators. They're corrected there by half of their mean miss on the clean face, for that precursor or else for others. Every site is taken to cover 0.2 nm², to match the calculated one, to ignore its neighbours and to trap each molecule that strikes it while it's empty. Desorption follows from that by detailed balance. “At once” marks a constant over kT/h, about 10¹³ s⁻¹, where this theory fails and no spread is given. A reaction's rate is how fast an unreacted site is converted for good, if that were its only reaction. A product can fall back until its by-product leaves, or until a further step uses it up, which is assumed to take a second. Only the time that a site spends unreacted is counted, so a rate can exceed that step's. A layer's group that leaves as a molecule counts as lost only once it's in the gas. An H atom that splits off an arriving molecule on a metal is assumed not to return. The rate includes the wait for a molecule, so it can't exceed the collisions, and methods that all reach that limit may still differ on the barrier. Tunnelling, other conformers and a weakly bound molecule's free gliding are left out, so the spread isn't the whole error. These are single steps on an ideal face, and not rates of growth.", "celsius": [150, 250, 350], "pressures_Pa": {"precursor": 10, "inhibitor": 100, "co-reactant": 100}}, "surfaces": {"W(110)": {"is": "bare W(110)", "work_function_eV": {"r²SCAN+rVV10": 4.99}}, "Si₃N₄": {"is": "amorphous Si₃N₄ with 4.3 NH₂ and 4.3 NH per nm²", "note": "This is one patch of 1.2 nm² of one glass, whose sites differ from each other and from other patches'. Its top has tetrahedra that share an edge, which may be unusually reactive.", "slab's_band_edges_from_the_vacuum_eV": {"r²SCAN+rVV10": {"highest_filled": -4.53, "lowest_empty": -0.76}, "HSE06-D3(BJ)": {"highest_filled": -5.15, "lowest_empty": -0.75}}}}, "precursor_on_the_clean_surfaces": {"W(110)": {"cell": "1.13 nm², 64 atoms before the gas, 3×3 k-points and 540 eV", "whole_molecule": {"held_by": "4 bonds between its Hf and the face's W and 3 bonds between its O and the face's W", "shortest_distances_Å": {"its Hf to the face's W": 2.79, "its O to the face's W": 2.05}, "its_most_stretched_bond": "Hf–O, by 14%", "bader_charge_of_the_bound_molecule_e": -0.52, "binding_energy_eV": {"r²SCAN+rVV10": -3.86, "rev-vdW-DF2": -3.3, "optB88-vdW": -3.37, "spread": "0.56 eV (15%)"}, "vibrations": "calculated", "desorption": {"log10_prefactor_per_second_at_250_C": 23.2, "log10_rate_constant_per_second": {"r²SCAN+rVV10": [-21.8, -13.2, -7.4], "rev-vdW-DF2": [-15.2, -7.9, -2.9], "optB88-vdW": [-16.0, -8.5, -3.5], "spread": [6.6, 5.3, 4.5]}}}, "fastest_reaction_by_r²SCAN+rVV10_at_250_C": {"equation": "HfCp(OMe)₃ → HfC₈H₁₂O₃* + H* + H*, in which further bonds part too", "sort": "scission of one of its C–H bonds", "lengths_at_its_top_Å": {"C–H, parting": 1.32}, "bader_charge_of_the_gas's_atoms_at_its_end_e": -2.83, "barrier_eV": {"r²SCAN+rVV10": 0.56, "rev-vdW-DF2": 0.63, "optB88-vdW": 0.94, "spread": "0.38 eV (68%)"}, "top_eV": {"r²SCAN+rVV10": -3.29, "rev-vdW-DF2": -2.67, "optB88-vdW": -2.44, "spread": "0.85 eV (26%)"}, "reaction_energy_eV": {"r²SCAN+rVV10": -6.22, "rev-vdW-DF2": -5.36, "optB88-vdW": -5.14, "spread": "1.08 eV (17%)"}, "vibrations": "calculated and estimated", "log10_prefactor_per_second_at_250_C": 11.9, "notes_on_the_results": {"doubts": ["Bonds other than its own changed too, and the energies include that."]}}, "log10_rate_of_the_fastest_reaction_per_site_per_second": {"r²SCAN+rVV10": [4.1, 4.1, 4.1], "rev-vdW-DF2": [4.1, 4.1, 4.1], "optB88-vdW": [3.8, 4.1, 4.1], "spread": [0.3, 0.0, 0.0]}, "other_reactions": [{"equation": "HfCp(OMe)₃ → Hf(C₅H₅)(OMe)₂* + OMe*", "r²SCAN+rVV10": {"reaction_energy_eV": -4.01}, "notes_on_the_results": {"doubts": ["At 250 °C its product mostly falls back."]}}, {"equation": "HfCp(OMe)₃ → Hf(OMe)₃* + C₅H₅*", "doubts": ["Some of these results are doubtful; see the notes after them."], "r²SCAN+rVV10": {"top_eV": -2.48, "reaction_energy_eV": -4.22}, "notes_on_the_results": {"doubts": ["Its reaction energy is that of a lower form of the product, to which no way was calculated."]}}]}, "Si₃N₄": {"cell": "1.16 nm², 105 atoms before the gas, 1×1 k-points and 540 eV", "whole_molecule": {"held_by": "1 bond between its O and the face's Si, 1 bond between its Hf and the face's N and 2 hydrogen bonds between its O and the face's H", "shortest_distances_Å": {"its O to the face's Si": 1.86, "its Hf to the face's N": 2.36, "its O to the face's H": 2.13}, "its_most_stretched_bond": "Hf–O, by 12%", "bader_charge_of_the_bound_molecule_e": -0.14, "binding_energy_eV": {"r²SCAN+rVV10": -1.32, "rev-vdW-DF2": -1.03, "optB88-vdW": -1.31, "HSE06-D3(BJ)": -1.36, "ωB97M-V": -1.46, "spread": "0.43 eV (33%)"}, "vibrations": "calculated", "desorption": {"log10_prefactor_per_second_at_250_C": 22.6, "log10_rate_constant_per_second": {"r²SCAN+rVV10": [8.5, 11.2, 13.0], "rev-vdW-DF2": [11.9, "at once", "at once"], "optB88-vdW": [8.5, 11.2, 13.0], "HSE06-D3(BJ)": [8.0, 10.8, 12.7], "ωB97M-V": [6.7, 9.8, 11.8], "spread": [5.2, null, null]}}}, "fastest_reaction_by_r²SCAN+rVV10_at_250_C": {"equation": "N–H* + HfCp(OMe)₃ → N–Hf(C₅H₅)(OMe)₂* + MeOH", "sort": "exchange of its OMe with the face's N–H", "lengths_at_its_top_Å": {"N–H, parting": 1.42, "H–O, forming": 1.11, "Hf–N, forming": 2.26}, "barrier_eV": {"r²SCAN+rVV10": 0.7, "rev-vdW-DF2": 0.65, "optB88-vdW": 0.69, "HSE06-D3(BJ)": 0.72, "ωB97M-V": 0.85, "spread": "0.20 eV (29%)"}, "top_eV": {"r²SCAN+rVV10": -0.62, "rev-vdW-DF2": -0.38, "optB88-vdW": -0.62, "HSE06-D3(BJ)": -0.64, "ωB97M-V": -0.61, "spread": "0.26 eV (42%)"}, "reaction_energy_with_the_by_product_in_the_gas_eV": {"r²SCAN+rVV10": -0.13, "rev-vdW-DF2": 0.02, "optB88-vdW": -0.14, "HSE06-D3(BJ)": -0.31, "ωB97M-V": -0.23, "spread": "0.33 eV (254%)"}, "desorption_barrier_of_the_by_product_eV": {"r²SCAN+rVV10": 0.5, "rev-vdW-DF2": 0.4, "optB88-vdW": 0.5, "HSE06-D3(BJ)": 0.35, "ωB97M-V": 0.43, "spread": "0.15 eV (30%)"}, "vibrations": "calculated", "log10_prefactor_per_second_at_250_C": 13.3}, "log10_rate_of_the_fastest_reaction_per_site_per_second": {"r²SCAN+rVV10": [0.8, 0.2, -0.5], "rev-vdW-DF2": [-1.3, -1.9, -2.4], "optB88-vdW": [0.9, 0.3, -0.5], "HSE06-D3(BJ)": [2.1, 0.7, -0.3], "ωB97M-V": [1.6, 0.4, -0.5], "spread": [3.4, 2.6, 2.1]}, "other_reactions": [{"equation": "N–H* + HfCp(OMe)₃ → N–Hf(OMe)₃* + CpH", "r²SCAN+rVV10": {"reaction_energy_with_the_by_product_in_the_gas_eV": -0.33}}]}}, "inhibitor_on_the_clean_surfaces": {"W(110)": {"cell": "1.13 nm², 64 atoms before the gas, 3×3 k-points and 510 eV", "whole_molecule": {"held_by": "1 bond between its N and the face's W", "shortest_distances_Å": {"its N to the face's W": 2.41}, "its_most_stretched_bond": "Si–N, by 6%", "bader_charge_of_the_bound_molecule_e": -0.08, "binding_energy_eV": {"r²SCAN+rVV10": -1.38, "rev-vdW-DF2": -1.11, "optB88-vdW": -1.14, "spread": "0.27 eV (20%)"}, "vibrations": "calculated", "desorption": {"log10_prefactor_per_second_at_250_C": 19.1, "log10_rate_constant_per_second": {"r²SCAN+rVV10": [3.1, 6.2, 8.3], "rev-vdW-DF2": [6.4, 8.8, 10.5], "optB88-vdW": [6.1, 8.6, 10.2], "spread": [3.3, 2.6, 2.2]}}}, "fastest_reaction_by_r²SCAN+rVV10_at_250_C": {"equation": "SiMe₃(NMe₂) → C₅H₁₄NSi* + H*, by C–H scission", "doubts": ["Some of these results are doubtful; see the notes after them."], "sort": "scission of one of its C–H bonds", "lengths_at_its_top_Å": {"C–H, parting": 1.39}, "bader_charge_of_the_gas's_atoms_at_its_end_e": -1.13, "barrier_eV": {"r²SCAN+rVV10": 0.32, "rev-vdW-DF2": 0.34, "optB88-vdW": 0.43, "spread": "0.11 eV (34%)"}, "top_eV": {"r²SCAN+rVV10": -1.06, "rev-vdW-DF2": -0.76, "optB88-vdW": -0.7, "spread": "0.36 eV (34%)"}, "reaction_energy_eV": {"r²SCAN+rVV10": -2.61, "rev-vdW-DF2": -2.16, "optB88-vdW": -2.03, "spread": "0.58 eV (22%)"}, "vibrations": "calculated", "log10_prefactor_per_second_at_250_C": 12.1, "notes_on_the_results": {"doubts": ["Its reaction energy is that of a lower form of the product, to which no way was calculated."]}}, "log10_rate_of_the_fastest_reaction_per_site_per_second": {"r²SCAN+rVV10": [5.4, 5.3, 5.3], "rev-vdW-DF2": [5.4, 5.3, 4.8], "optB88-vdW": [5.4, 5.2, 4.4], "spread": [0.0, 0.1, 0.9]}, "other_reactions": [{"equation": "SiMe₃(NMe₂) → SiMe₃* + NMe₂*", "doubts": ["Some of these results are doubtful; see the notes after them."], "r²SCAN+rVV10": {"reaction_energy_eV": -2.57}, "notes_on_the_results": {"doubts": ["No path was found.", "On its path the molecule comes near its periodic image, so the values include that contact."]}}]}, "Si₃N₄": {"cell": "1.16 nm², 105 atoms before the gas, 1×1 k-points and 510 eV", "whole_molecule": {"held_by": "1 hydrogen bond between its N and the face's H", "shortest_distances_Å": {"its N to the face's H": 2.12}, "bader_charge_of_the_bound_molecule_e": 0.01, "binding_energy_eV": {"r²SCAN+rVV10": -0.71, "rev-vdW-DF2": -0.63, "optB88-vdW": -0.85, "HSE06-D3(BJ)": -0.76, "ωB97M-V": -0.79, "spread": "0.22 eV (31%)"}, "vibrations": "calculated", "desorption": {"log10_prefactor_per_second_at_250_C": 17.7, "log10_rate_constant_per_second": {"r²SCAN+rVV10": [10.6, 12.0, 12.9], "rev-vdW-DF2": [11.5, 12.8, "at once"], "optB88-vdW": [9.0, 10.7, 11.8], "HSE06-D3(BJ)": [10.0, 11.5, 12.5], "ωB97M-V": [9.7, 11.3, 12.3], "spread": [2.5, 2.1, null]}}}, "fastest_reaction_by_r²SCAN+rVV10_at_250_C": {"equation": "N–H* + SiMe₃(NMe₂) → N–SiMe₃* + HNMe₂", "sort": "exchange of its NMe₂ with the face's N–H", "lengths_at_its_top_Å": {"N–H, parting": 1.58, "H–N, forming": 1.1, "Si–N, forming": 2.41}, "barrier_eV": {"r²SCAN+rVV10": 1.38, "rev-vdW-DF2": 1.32, "optB88-vdW": 1.37, "HSE06-D3(BJ)": 1.37, "ωB97M-V": 1.45, "spread": "0.13 eV (9%)"}, "top_eV": {"r²SCAN+rVV10": 0.67, "rev-vdW-DF2": 0.69, "optB88-vdW": 0.52, "HSE06-D3(BJ)": 0.61, "ωB97M-V": 0.66, "spread": "0.17 eV (25%)"}, "reaction_energy_with_the_by_product_in_the_gas_eV": {"r²SCAN+rVV10": -0.42, "rev-vdW-DF2": -0.34, "optB88-vdW": -0.43, "HSE06-D3(BJ)": -0.54, "ωB97M-V": -0.44, "spread": "0.20 eV (48%)"}, "desorption_barrier_of_the_by_product_eV": {"r²SCAN+rVV10": 0.5, "rev-vdW-DF2": 0.45, "optB88-vdW": 0.59, "HSE06-D3(BJ)": 0.53, "ωB97M-V": 0.55, "spread": "0.14 eV (28%)"}, "vibrations": "calculated", "log10_prefactor_per_second_at_250_C": 11.4}, "log10_rate_of_the_fastest_reaction_per_site_per_second": {"r²SCAN+rVV10": [-9.9, -8.2, -7.1], "rev-vdW-DF2": [-10.1, -8.4, -7.2], "optB88-vdW": [-8.0, -6.8, -5.9], "HSE06-D3(BJ)": [-9.2, -7.7, -6.6], "ωB97M-V": [-9.8, -8.1, -7.0], "spread": [2.1, 1.6, 1.3]}}}, "inhibitor_layers": {"W(110)": {"form": "a layer of SiC₅H₁₄N from SiMe₃(NMe₂), held by C–W and N–W bonds (SiMe₃(NMe₂) → SiC₅H₁₄N* + ½ H₂)", "molecules_in_the_cell": 3, "molecules_per_nm2": 2.0, "height_Å": 5.4, "bonds_to_the_face": {"Si–W": {"for_each_molecule": 0.3, "mean_Å": 3.18}, "C–W": {"for_each_molecule": 2.3, "mean_Å": 2.36}, "N–W": {"for_each_molecule": 1.0, "mean_Å": 2.4}}, "share_of_the_face_hidden_from_above": 0.84, "widest_opening_from_above_Å": 1.4, "widest_opening_with_one_missing_Å": 7.0, "energy_of_adding_the_first_eV": {"r²SCAN+rVV10": -1.63, "rev-vdW-DF2": -1.39, "optB88-vdW": -1.34, "spread": "0.29 eV (18%)"}, "loss_by_heat": {"equation": "C₅H₁₄NSi* → CH₂* + C₄H₁₂NSi*", "doubts": ["Only the scission of one of each molecule's Si–C bonds was searched. Its other bonds may part far sooner.", "Some of these results are doubtful; see the notes after them."], "top_eV": {"r²SCAN+rVV10": 0.15, "rev-vdW-DF2": 0.16, "optB88-vdW": 0.23, "spread": "0.08 eV (53%)"}, "reaction_energy_eV": {"r²SCAN+rVV10": -0.3, "rev-vdW-DF2": -0.24, "optB88-vdW": -0.12, "spread": "0.18 eV (60%)"}, "vibrations": "calculated and estimated", "log10_rate_of_crossing_its_top_per_molecule_per_second": {"r²SCAN+rVV10": [10.7, 11.0, 11.3], "rev-vdW-DF2": [10.5, 10.9, 11.1], "optB88-vdW": [9.7, 10.2, 10.6], "spread": [1.0, 0.8, 0.7]}, "notes_on_the_results": {"doubts": ["By r²SCAN+rVV10 at 250 °C its product mostly falls back, so its rate of crossing is an upper limit on its decomposing by this path.", "In C₅H₁₄NSi* → CH₂* + C₄H₁₂NSi* nothing was followed to the gas. Its products lie where the path ended, which may be far above their lowest places. So the molecule may decompose nearly as fast as it crosses that top."]}}, "loss_by_H₂O": {"equation": "C₅H₁₄NSi* + H₂O → SiMe₃(NMe₂) + OH*", "doubts": ["Some of these results are doubtful; see the notes after them."], "top_eV": {"r²SCAN+rVV10": 0.29, "rev-vdW-DF2": 0.3, "optB88-vdW": 0.22, "spread": "0.08 eV (28%)"}, "reaction_energy_with_the_by_product_in_the_gas_eV": {"r²SCAN+rVV10": 0.43, "rev-vdW-DF2": 0.32, "optB88-vdW": 0.3, "spread": "0.13 eV (30%)"}, "the_same_with_the_product_settled_to_a_lower_form_which_the_rates_do_not_use_eV": {"r²SCAN+rVV10": 0.1, "rev-vdW-DF2": 0.02, "optB88-vdW": 0.02, "spread": "0.08 eV (80%)"}, "vibrations": "calculated", "log10_rate_per_molecule_per_second": {"r²SCAN+rVV10": [-1.4, -0.8, -0.4], "rev-vdW-DF2": [-1.6, -1.0, -0.5], "optB88-vdW": [-0.6, -0.1, 0.2], "spread": [1.0, 0.9, 0.7]}, "notes_on_the_results": {"doubts": ["The layer is crowded, in that its weakest molecule gains 0.3 eV less than a lone one in r²SCAN+rVV10. Any one molecule's loss can relieve that, so a fast loss may only thin the layer."]}}}, "Si₃N₄": {"no_layer": "No layer was built, since by r²SCAN+rVV10 the whole molecule leaves within a second even at 100 °C, and no reaction that was found would leave a lasting product within an hour at 1 kPa and up to 400 °C."}}, "precursor_on_a_full_layer": {"W(110)": {"note": "These take the layer as given, though r²SCAN+rVV10 doesn't show it to stay at 150 or 250 or 350 °C.", "cell": "1.48 nm², with 147 atoms in the slab and its layer, 2×2 k-points and a cutoff of 540 eV", "not_searched": ["The clean face's reaction HfCp(OMe)₃ → Hf(OMe)₃* + C₅H₅* wasn't searched here."], "whole_molecule": {"held_by": "no bond or hydrogen bond, going by distances", "shortest_distances_Å": {"its Hf to an inhibitor's H": 3.12}, "height_of_its_Hf_above_the_undisturbed_layer's_highest_heavy_atom_Å": 1.5, "bader_charge_of_the_bound_molecule_e": -0.02, "binding_energy_eV": {"r²SCAN+rVV10": -0.7, "rev-vdW-DF2": -0.59, "optB88-vdW": -0.91, "spread": "0.32 eV (46%)"}, "vibrations": "estimated", "desorption": {"log10_prefactor_per_second_at_250_C": 18.3, "log10_rate_constant_per_second": {"r²SCAN+rVV10": [11.4, 12.7, "at once"], "rev-vdW-DF2": [12.6, "at once", "at once"], "optB88-vdW": [8.8, 10.6, 11.9], "spread": [3.8, null, null]}}}, "fastest_reaction_by_r²SCAN+rVV10_at_250_C": {"equation": "HfCp(OMe)₃ → C₈H₁₃HfO₃* + H*, by C–H scission", "doubts": ["Some of these results are doubtful; see the notes after them."], "sort": "scission of one of its C–H bonds", "lengths_at_its_top_Å": {"C–H, parting": 1.3}, "barrier_eV": {"r²SCAN+rVV10": 1.07, "rev-vdW-DF2": 1.14, "optB88-vdW": 1.15, "spread": "0.08 eV (7%)"}, "top_eV": {"r²SCAN+rVV10": 0.37, "rev-vdW-DF2": 0.54, "optB88-vdW": 0.23, "spread": "0.31 eV (84%)"}, "reaction_energy_eV": {"r²SCAN+rVV10": -1.06, "rev-vdW-DF2": -0.73, "optB88-vdW": -1.0, "spread": "0.33 eV (31%)"}, "vibrations": "estimated", "log10_prefactor_per_second_at_250_C": 7.8, "notes_on_the_results": {"doubts": ["The search moved inhibitors by up to 2.6 Å across the face, and the energies include that. No barrier to those moves was calculated, so the layer may block more than this shows."]}}, "log10_rate_of_the_fastest_reaction_per_site_per_second": {"r²SCAN+rVV10": [-10.0, -9.4, -8.9], "rev-vdW-DF2": [-12.0, -11.0, -10.3], "optB88-vdW": [-8.3, -8.0, -7.8], "spread": [3.7, 3.0, 2.5]}, "other_reactions": [{"equation": "[C₅H₁₄NSi]* + HfCp(OMe)₃ → OMe* + [C₅H₁₄NSi]Hf(C₅H₅)(OMe)₂*, where the inhibitor's group is in square brackets", "r²SCAN+rVV10": {"top_eV": 1.69, "reaction_energy_eV": 0.66}, "notes_on_the_results": {"doubts": ["At 250 °C its product mostly falls back."]}}]}}, "precursor_on_a_layer_with_one_molecule_missing": {"W(110)": {"note": "These take the layer as given, though r²SCAN+rVV10 doesn't show it to stay at 150 or 250 or 350 °C.", "cell": "1.48 nm², with 126 atoms in the slab and its layer, 2×2 k-points and a cutoff of 540 eV", "not_searched": ["No further reaction was searched, since in the learned potential the precursor reacts freely with the face itself."], "whole_molecule": {"held_by": "bonding of its Hf to the face's W and bonding of its O to the face's W", "shortest_distances_Å": {"its O to the face's W": 2.07, "its Hf to the face's W": 2.77}, "height_of_its_Hf_above_the_undisturbed_layer's_highest_heavy_atom_Å": -2.4, "bader_charge_of_the_bound_molecule_e": -0.66, "binding_energy_eV": {"r²SCAN+rVV10": -3.25, "rev-vdW-DF2": -2.71, "optB88-vdW": -2.9, "spread": "0.54 eV (17%)"}, "vibrations": "estimated", "desorption": {"log10_prefactor_per_second_at_250_C": 24.1, "log10_rate_constant_per_second": {"r²SCAN+rVV10": [-13.4, -6.2, -1.3], "rev-vdW-DF2": [-6.9, -1.0, 3.0], "optB88-vdW": [-9.3, -2.9, 1.4], "spread": [6.5, 5.2, 4.3]}}}, "fastest_reaction_by_r²SCAN+rVV10_at_250_C": {"equation": "HfCp(OMe)₃ → C₈H₁₃HfO₃* + H*, by C–H scission, where the product has changes beyond this equation (1 more C–H bond parted)", "doubts": ["Some of these results are doubtful; see the notes after them."], "sort": "scission of one of its C–H bonds", "lengths_at_its_top_Å": {"C–H, parting": 1.34}, "barrier_eV": {"r²SCAN+rVV10": 0.79, "rev-vdW-DF2": 0.81, "optB88-vdW": 1.11, "spread": "0.32 eV (41%)"}, "top_eV": {"r²SCAN+rVV10": -2.46, "rev-vdW-DF2": -1.89, "optB88-vdW": -1.79, "spread": "0.67 eV (27%)"}, "reaction_energy_eV": {"r²SCAN+rVV10": -4.85, "rev-vdW-DF2": -4.11, "optB88-vdW": -4.05, "spread": "0.80 eV (16%)"}, "vibrations": "estimated", "log10_prefactor_per_second_at_250_C": 12.1, "notes_on_the_results": {"doubts": ["Other bonds changed too, or an inhibitor was pushed up, and the energies include that."]}}, "log10_rate_of_the_fastest_reaction_per_site_per_second": {"r²SCAN+rVV10": [4.1, 4.1, 4.1], "rev-vdW-DF2": [4.1, 4.1, 4.1], "optB88-vdW": [1.3, 3.3, 4.0], "spread": [2.8, 0.8, 0.1]}}}, "comparison": {"about": "These are calculated steps on ideal slabs, and no forecast of whether or where a film grows, even where the methods agree. A rule that we built on such steps called 22 of 50 published cases of selective deposition rightly (44%), where always saying “no selectivity” gets 25. What follows comes from the same states as the rates above. The precursor's uptake is how often an empty site gains it for at least a second. Where the bound molecule stays that long, every collision is assumed to count, less any that a calculated saddle before that state turns back. Otherwise it's the collisions times the chance of its likeliest reaction that leaves its central atom there. It has a range where a product can fall back or carry that atom off, or where the whole molecule, if it ignored its neighbours, would fill most sites but leaves within a second, as the further step that uses that state up takes a second or no time. Where r²SCAN+rVV10 has a by-product leave within that second, its calculated exit is the further step, and gives no range. By our own criterion the inhibitor stays where a lone molecule takes the layer's form within 100 s at 100 Pa, and then can't return to the gas within a second. A form that loses an H to a metal, or an acidic one to a bare metallic nitride's N or a metal's adsorbed O (whose hop to the metal is assumed), stays instead unless it's over 0.2 eV uphill in free energy, with that H adsorbed or gone as H₂ at 0.1 Pa, and always where we lack the H's energy. The layer is then taken to be complete, unless heat removes one of its molecules, or takes one over the top of a scission on a metal (other than a β hydrogen's), within a second, which may only thin it, and the precursor then has no rate. Nor has it where a form that wouldn't last crosses such a top, or loses one of two fragments other than H, sooner than it returns to the gas. Otherwise, where no form stays the surface is taken to be clean, though a few molecules may still break there, and where only another form does, whose layer wasn't calculated, the precursor has no rate. A layer is full by our own cut-off on what a further molecule gains, and a missing molecule's site is as it was before the inhibitor came. Further bonds, cross-links and reactions of a molecule's leftover ligands are left out, and only a few sorts of loss were searched. A form that has given off a by-product is assumed not to return, though on a hydroxylated oxide it might, by taking a neighbouring OH's proton.", "the_inhibitor's_fate": {"W(110)": {"note": "These leave out a possible way of decomposing, which wasn't searched.", "r²SCAN+rVV10": ["thins or decomposes", "thins or decomposes", "thins or decomposes"], "rev-vdW-DF2": ["thins or decomposes", "thins or decomposes", "thins or decomposes"], "optB88-vdW": ["thins or decomposes", "thins or decomposes", "thins or decomposes"]}, "Si₃N₄": {"r²SCAN+rVV10": ["reacts too slowly to stay", "reacts too slowly to stay", "reacts too slowly to stay"], "rev-vdW-DF2": ["reacts too slowly to stay", "reacts too slowly to stay", "reacts too slowly to stay"], "optB88-vdW": ["reacts too slowly to stay", "reacts too slowly to stay", "reacts too slowly to stay"], "HSE06-D3(BJ)": ["reacts too slowly to stay", "reacts too slowly to stay", "reacts too slowly to stay"], "ωB97M-V": ["reacts too slowly to stay", "reacts too slowly to stay", "reacts too slowly to stay"]}}, "log10_of_the_precursor's_uptake_on_W(110)_over_that_on_Si₃N₄": {"without the inhibitor": {"r²SCAN+rVV10": [3.4, 3.9, 4.6], "rev-vdW-DF2": [5.4, 6.0, 6.5], "optB88-vdW": [3.2, 3.8, 4.5], "spread": [2.2, 2.2, 2.0]}}, "at_250_C": {"the inhibitor": "By r²SCAN+rVV10, on W(110) the inhibitor thins or decomposes, and on Si₃N₄ it reacts too slowly to stay. On W(110) heat breaks up a better-held molecule of the layer in very roughly 10^-11 s (C₅H₁₄NSi* → CH₂* + C₄H₁₂NSi*, -0.3 eV), though its fragments may rejoin. What that leaves can differ from the calculated gap. On W(110) H₂O removes a better-held molecule of the layer in about 10^1 s (C₅H₁₄NSi* + H₂O → SiMe₃(NMe₂) + OH*, +0.4 eV), which may only thin it, as it's crowded. What that leaves can differ from the calculated gap.", "without the inhibitor": "By r²SCAN+rVV10, on W(110) the precursor binds by 3.9 eV and stays, and is assumed to be taken up at every collision, which is an upper limit, as any barrier on its way in is left out. On Si₃N₄ the precursor is taken up by reacting (N–H* + HfCp(OMe)₃ → N–Hf(C₅H₅)(OMe)₂* + MeOH), at about 10^0 s⁻¹. Its calculated uptake is at least tenfold faster on W(110) by all 3 methods. It's over 1 s⁻¹ on both by r²SCAN+rVV10 and optB88-vdW."}}, "run_times": {"about": "Measured hours of all the calculations that this pair draws on, most of which other records share. A card is a GPU.", "programs": ["dft", "dft", "PET-MAD-S 1.6.0", "simple-dftd3 1.7"], "r²SCAN+rVV10": {"core_hours": 1716.36, "card_hours": 0.08}, "rev-vdW-DF2": {"core_hours": 121.64}, "optB88-vdW": {"core_hours": 167.44}, "HSE06-D3(BJ)": {"core_hours": 24.62, "card_hours": 0.03}, "ωB97M-V": {"core_hours": 32.78, "card_hours": 0.07}, "searches, and other runs": {"core_hours": 499.02, "card_hours": 0.2}}}